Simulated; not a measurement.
{"formula": "Gd2W3O12", "space_group": "Pbcn", "property": "refractive index and optical absorption", "method": {"name": "r²SCAN by independent particles, moved to HSE06's gap, without excitons, local fields, phonons or spin–orbit coupling", "program": "dft", "known_error": "We have no test on magnets, and in our tests on 54 other crystals with direct gaps over 1.2 eV, it missed the refractive index measured below the gap by 3% on average."}, "notes": ["In a magnet one shift for all transitions is crude, and those within an ion's own shell, which colour many such crystals, are missing. If p, d or f levels of W form a band edge, spin–orbit coupling mixes them, which can brighten a weak or forbidden transition, though not one that parity forbids. r²SCAN misplaces the f levels of Gd, so the transitions from or to them are unreliable.", "The onsets share the error of HSE06's gap. In our tests on 35 oxides of early transition metals to which it gave over 4 eV, HSE06's gap was always wider than the measured one, mostly an edge of absorption, by 1.0 eV on average.", "Coordinates of k are in the reciprocal axes of the conventional cell.", "The remaining notes are on the crystal's structure and ground state.", "In a wide-gap oxide of Ti, V, Nb, Ta, Mo or W, the gap in r²SCAN is typically 0 to 15% below the measured edge of absorption, by our tests.", "r²SCAN can choose the wrong magnetic order, or give one to a crystal that really has none."], "caution": "The crystal's structure or ground state is in some doubt; see the notes after the results.", "structure": {"cell": {"a": 14.23, "b": 10.165, "c": 10.266}, "sites": [["Gd", "8d", 0.1178, 0.2508, 0.0312], ["W", "4c", 0, 0.5254, 0.25], ["W", "8d", 0.1425, 0.1095, 0.3853], ["O", "8d", 0.0342, 0.1807, 0.433], ["O", "8d", 0.0614, 0.3741, 0.8628], ["O", "8d", 0.0816, 0.4241, 0.1661], ["O", "8d", 0.1386, 0.0628, 0.9128], ["O", "8d", 0.1607, 0.1401, 0.2169], ["O", "8d", 0.2351, 0.1801, 0.4778]], "relaxed_in": "r²SCAN", "starting_structure": "a calculated one from the Alexandria database"}, "values": {"refractive_index_at_long_wavelengths": 1.7, "electronic_permittivity": 2.9, "refractive_index_at_589_nm": 1.73, "birefringence_at_long_wavelengths": 0.005, "birefringence_at_589_nm": 0.006, "abbe_number": 36, "onset_of_direct_absorption_at_1_per_μm_eV": 6.25, "onset_above_band_gap_eV": 0.06, "onset_of_direct_absorption_at_10_per_μm_eV": 6.35, "direct_absorption_at_589_nm_per_μm": 0, "efficiency_of_an_ideal_solar_cell_0.5_μm_thick_by_direct_absorption_percent": 0.0}, "ground_state": {"method": "r²SCAN", "program": "dft", "energy_above_hull_meV_per_atom": 32, "magnetic_order": "antiferromagnetic", "kind_of_order_is_decided_in_this_method": false}, "notes_on_the_results": {"notes": ["Every transition is moved up by 1.10 eV, which makes the least direct gap 6.23 eV, as in HSE06. The band gap in HSE06 is 6.19 eV, and without phonons nothing is absorbed between the two.", "The transition across r²SCAN's least direct gap, at the zone-boundary point k = (0, 0.5, 0), is weak: its Kane energy 2|p|²/m is 0.23 eV, as a mean over polarisations (0.05 along a, 0.17 along b and 0.47 along c). Several states lie at each end, and the Kane energy is summed over those at one end. The first transition at that point whose mean Kane energy is 1 eV or more lies 0.21 eV higher.", "The polarisations' onsets lie close together: their spread, from where one reaches 1 per μm to where all do, is 0.03 eV.", "Up to 13 eV, the mean ε₂, smoothed by 0.1 eV, has peaks of 4.4 at 6.7 eV, 4.8 at 7.3 eV, 3.3 at 8.9 eV and 3.7 at 11.3 eV.", "The remaining notes are on the crystal's structure and ground state.", "The crystal lies 32 meV per atom above another structure of this formula, one from the Materials Project in space group C2/c.", "The magnetic order is undecided, since the lowest states are too close to rank with confidence."]}, "run_times": {"this_property": ["HSE06 single point with band energies (68 atoms, 4 k-points, bands at 3 k-points, spin-polarised): 4.5 min on 32 vCPUs (Intel Xeon).", "r²SCAN single point with independent-particle optics (68 atoms, 36 k-points, 733 bands, k·p interpolation between the k-points, spin-polarised): 19 min on 16 vCPUs (Intel Xeon).", "r²SCAN single point with independent-particle optics (68 atoms, 36 k-points, 1 k-point for the optics, 316 empty bands, spin-polarised): 17 min on 16 vCPUs (AMD EPYC).", "Together these used 12 vCPU-hours."]}}